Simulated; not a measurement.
{"material": "amorphous In₁₄Ge₉Sn₆Se₇₁", "family": "infrared chalcogenide glasses", "design": {"base": "Se", "second": "Sn", "second_percent": 6, "third": "Ge", "third_percent": 9, "fourth": "In", "fourth_percent": 14}, "nominal_atomic_percent": {"Ge": 9.0, "In": 14.0, "Se": 71.0, "Sn": 6.0}, "method": "One cell of this glass, which learned potentials quenched from the melt and DFT then relaxed. One cell's values scatter about the glass's. The melts were cooled under a load, which was chosen to bring six trial glasses near their measured densities. So fast a quench leaves more disorder than a real glass has, and the composition may really crystallise or unmix. VASP then calculated the cells in r²SCAN+rVV10 at one k-point, without spin. A cell counts as relaxed if no force is over 0.15 eV/Å. A learned potential proposes how the ions follow a strain or a field, and directions in which it slides are pinned. That can leave one cell's modulus a fifth too high. The moduli are Voigt's averages, an upper bound. Neighbours are counted within 0.4 Å of the sum of their covalent radii but not across four-membered rings, and their means are over the atoms. The mean bond length averages each kind of bond's median. The formation energy is from the elements' crystals and molecules, whose runs had their own cutoff and k-meshes, with no correction. The electrons' responses are plain r²SCAN's. The spectrum is of independent electrons on a finer mesh, with the empty bands raised by HSE06's shift. Tauc's line is fitted where α is 100,000 to 400,000 per cm. The index is at 1550 nm, from that spectrum alone. The index leaves out the defects' absorption, below the Tauc gap or under 0.25 eV in r²SCAN. A nearly gapless cell's index can be a fifth from the others'.", "check_against_measurements": {"summary": "Against measurements on chalcogenide films and glasses, this method's mean error, and its root-mean-square error in a change, were: density 3% low and 4% (32 cases, and 1 with no value); Young's modulus 14% low and 20% (32 cases); index 7% high and 11% (18 cases); dielectric constant κ 4% high and 24% (8 cases, and 2 with no value); Tauc gap 22% low and 29% (27 cases). Over amorphous materials of all sorts, they were 1% high and 2% for 50 bond lengths, and 1% high and 13% for 53 coordination numbers. Between like materials the Tauc gap did no better than predicting no change. There were too few cases to judge dielectric constant κ. No formation energy or thermal conductivity was compared.", "properties": {"density": {"bar": "met", "least_change_taken_as_resolved": "10%"}, "Young's modulus": {"bar": "missed, with an error in a change of 20%, against a bar of 13% and 44% for predicting no change", "least_change_taken_as_resolved": "22%"}, "refractive index": {"bar": "missed, with an error in a change of 11%, against a bar of 3.5% and 22% for predicting no change", "least_change_taken_as_resolved": "13%"}, "mean bond length": {"bar": "missed, with an error in a change of 2.7% among films, against a bar of 2% and 22% for predicting no change", "least_change_taken_as_resolved": "4%"}, "mean coordination number": {"bar": "missed, with an error in a change of 13% (15% among films), against a bar of 10% and 69% for predicting no change", "least_change_taken_as_resolved": "17%"}}, "failed": {"Tauc gap, between like materials": "an error in a change of 29%, against a bar of 9% and 24% for predicting no change"}}, "atoms_in_the_cell": {"Ge": 9, "In": 14, "Se": 71, "Sn": 6}, "density_g_per_cm3": 4.935, "youngs_modulus_gpa": 20.56, "mean_coordination": 2.92, "mean_bond_length_angstrom": 2.575, "formation_energy_ev_per_atom": -0.268, "bulk_modulus_gpa": 18.586, "shear_modulus_gpa": 7.814, "failures": [], "structure_from_the_learned_potential": {"cubic_cell_side_angstrom": 14.221, "positions_angstrom": {"Ge": [[9.292, 5.962, 12.934], [6.473, 13.659, 0.735], [8.26, 3.145, 10.489], [0.187, 3.087, 14.184], [2.012, 6.07, 13.472], [6.517, 13.065, 5.524], [4.216, 9.702, 7.921], [9.318, 10.695, 5.127], [3.461, 8.513, 1.617]], "In": [[2.659, 2.738, 10.376], [5.487, 1.364, 12.278], [12.319, 11.886, 7.0], [13.65, 10.29, 12.946], [10.615, 3.996, 7.947], [11.639, 8.048, 5.675], [1.189, 8.922, 6.777], [4.693, 13.479, 8.779], [8.637, 9.057, 10.763], [3.294, 5.241, 7.797], [8.889, 12.441, 12.484], [10.515, 3.729, 4.333], [0.959, 0.946, 2.946], [6.881, 9.975, 1.143]], "Se": [[7.991, 7.92, 13.064], [11.608, 1.593, 3.167], [13.802, 0.239, 10.207], [9.136, 3.807, 1.81], [9.389, 0.583, 13.355], [1.933, 1.65, 7.582], [12.429, 1.894, 13.738], [6.971, 4.616, 2.666], [4.526, 0.181, 5.052], [2.961, 13.55, 3.501], [2.359, 13.521, 7.339], [3.489, 0.241, 10.874], [6.939, 13.864, 7.699], [12.801, 9.611, 1.161], [4.824, 8.296, 3.576], [9.362, 10.948, 0.568], [11.704, 13.334, 10.003], [6.559, 7.922, 9.772], [6.912, 10.73, 5.163], [5.19, 1.385, 0.613], [10.882, 6.033, 11.122], [11.107, 8.284, 10.502], [7.973, 4.016, 12.729], [11.208, 14.026, 7.821], [8.137, 14.199, 4.208], [14.079, 5.164, 13.116], [2.83, 7.928, 8.655], [1.774, 1.779, 12.97], [5.33, 6.009, 6.44], [12.905, 3.039, 7.203], [6.962, 4.413, 8.932], [1.924, 5.05, 5.396], [6.522, 9.201, 7.802], [1.88, 10.192, 1.966], [3.176, 10.722, 6.11], [2.147, 8.031, 12.16], [10.377, 10.078, 7.195], [0.95, 3.385, 2.16], [13.206, 0.693, 4.628], [4.755, 3.906, 11.546], [1.793, 7.293, 4.676], [6.174, 2.873, 3.974], [6.251, 12.526, 12.902], [3.95, 11.147, 9.837], [13.318, 11.819, 4.594], [10.088, 12.898, 4.545], [13.976, 10.586, 8.612], [4.146, 2.547, 7.941], [8.649, 5.83, 5.129], [3.983, 4.744, 13.634], [9.22, 2.466, 6.342], [10.568, 2.893, 10.248], [10.07, 9.011, 3.712], [7.002, 7.986, 2.768], [1.399, 4.779, 9.511], [0.444, 13.259, 1.18], [1.445, 11.929, 12.296], [2.381, 6.397, 1.57], [8.772, 14.137, 1.301], [7.405, 0.95, 10.62], [12.032, 12.343, 12.969], [10.106, 5.809, 1.046], [4.706, 9.337, 13.959], [8.955, 11.536, 10.149], [14.082, 8.186, 11.549], [13.794, 9.461, 4.665], [9.788, 6.415, 7.135], [12.312, 5.736, 4.106], [13.346, 7.197, 7.671], [10.706, 9.038, 0.03], [5.726, 12.066, 2.32]], "Sn": [[14.014, 14.169, 12.946], [13.696, 5.157, 6.194], [3.429, 11.848, 0.546], [7.03, 4.046, 6.276], [12.068, 12.33, 1.687], [1.367, 12.345, 9.65]]}}, "structure_relaxed_by_dft": {"cubic_cell_side_angstrom": 14.239, "positions_angstrom": {"Ge": [[9.292, 5.965, 12.957], [6.581, 13.658, 0.708], [8.278, 3.166, 10.524], [0.175, 3.091, 0.017], [1.941, 6.156, 13.626], [6.498, 13.161, 5.519], [4.144, 9.633, 7.981], [9.171, 10.731, 5.169], [3.536, 8.524, 1.722]], "In": [[2.52, 2.74, 10.552], [5.443, 1.606, 12.239], [12.315, 11.893, 6.969], [13.673, 10.288, 12.89], [10.521, 4.052, 7.966], [11.501, 8.048, 5.715], [1.09, 8.917, 6.884], [4.679, 13.527, 8.774], [8.652, 9.117, 10.786], [3.185, 5.188, 7.874], [9.162, 12.469, 12.519], [10.781, 3.635, 4.49], [0.979, 0.912, 2.977], [6.836, 10.179, 0.717]], "Se": [[7.897, 7.897, 13.048], [11.668, 1.53, 3.143], [13.892, 0.284, 10.215], [9.326, 3.773, 1.835], [9.373, 0.682, 13.291], [1.873, 1.632, 7.653], [12.484, 1.859, 13.707], [7.114, 4.599, 2.588], [4.55, 0.279, 5.058], [2.99, 13.54, 3.545], [2.34, 13.521, 7.351], [3.514, 0.234, 10.921], [6.938, 13.982, 7.685], [12.912, 9.643, 1.154], [5.244, 7.749, 3.327], [9.46, 10.992, 0.601], [11.768, 13.398, 10.009], [6.628, 7.812, 9.769], [6.775, 10.786, 5.226], [5.177, 1.294, 0.539], [10.807, 6.041, 11.064], [11.092, 8.31, 10.488], [7.93, 4.041, 12.76], [11.258, 14.073, 7.83], [8.13, 14.197, 4.129], [14.052, 5.195, 13.249], [2.779, 7.861, 8.77], [1.854, 1.794, 13.112], [5.279, 5.94, 6.547], [12.712, 3.142, 6.757], [7.011, 4.42, 8.944], [1.977, 5.117, 5.36], [6.492, 9.125, 7.848], [2.11, 10.254, 2.347], [3.139, 10.642, 6.132], [2.058, 8.074, 12.25], [10.324, 10.106, 7.197], [0.895, 3.367, 2.238], [13.223, 0.551, 4.626], [4.623, 4.095, 11.555], [2.331, 7.405, 4.935], [6.195, 2.907, 3.887], [6.471, 12.302, 12.994], [3.963, 11.148, 9.847], [13.378, 11.72, 4.571], [10.036, 12.893, 4.591], [13.939, 10.613, 8.674], [4.079, 2.517, 8.028], [8.616, 5.803, 5.063], [3.908, 4.816, 13.73], [9.181, 2.43, 6.367], [10.599, 2.896, 10.272], [9.885, 9.03, 3.723], [7.312, 8.083, 2.322], [1.162, 4.62, 9.458], [0.486, 13.261, 1.173], [1.48, 11.933, 12.299], [2.279, 6.496, 1.717], [8.853, 0.037, 1.256], [7.374, 0.965, 10.649], [12.078, 12.38, 12.977], [10.209, 5.77, 1.043], [4.542, 9.275, 13.954], [8.944, 11.599, 10.14], [14.044, 8.163, 11.493], [13.719, 9.359, 4.707], [9.652, 6.464, 7.117], [12.264, 5.896, 3.993], [13.313, 7.161, 7.7], [10.831, 9.119, 0.039], [5.801, 12.075, 2.313]], "Sn": [[14.115, 14.167, 12.937], [13.718, 5.313, 6.018], [3.435, 11.941, 0.728], [7.02, 4.028, 6.224], [12.146, 12.392, 1.709], [1.365, 12.368, 9.656]]}}, "run_times": ["melt and quench on a learned NEP in LAMMPS, and an anneal on PET-MAD-S 1.6, 6 runs (100 atoms): 817 to 1,177 s each on 4 vCPUs (AMD EPYC, Intel Xeon).", "r²SCAN+rVV10 relaxation in VASP, 6 runs (100 atoms): 745 to 1,178 s each on 16 vCPUs (AMD EPYC, Intel Xeon).", "r²SCAN response to a field in VASP, 2 runs (100 atoms): 2,898 to 3,257 s each on 16 vCPUs (AMD EPYC).", "r²SCAN+rVV10 force constants in VASP, 2 runs (100 atoms): 442 to 979 s each on 16 vCPUs (AMD EPYC, Intel Xeon).", "r²SCAN+rVV10 elastic constants in VASP, 6 runs (100 atoms): 550 to 1,507 s each on 16 vCPUs (AMD EPYC, Intel Xeon).", "HSE06 levels in VASP, 4 runs (100 atoms): 159 to 303 s each on 16 vCPUs (AMD EPYC, Intel Xeon).", "r²SCAN optical spectrum in VASP, 4 runs (100 atoms): 352 to 738 s each on 16 vCPUs (AMD EPYC, Intel Xeon).", "r²SCAN response to a field in VASP, with no result, 2 runs: 102 to 135 s each on 16 vCPUs (AMD EPYC)."]}